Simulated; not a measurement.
{"formula": "ScTi2O5", "space_group": "Cc", "property": "band gap and magnetic moments under pressure", "method": {"name": "r²SCAN+U (U = 1.4 eV on Ti), from cells of slightly less and more volume with the shape and atoms relaxed, at 0 K", "program": "dft", "known_error": "In our tests of r²SCAN on nine mostly stiff crystals without moments, the gap's dE/d ln V was on average 1.0 eV from the measured one and its dE/dP 7 meV per GPa, though a soft crystal's error per GPa can be many times that, and those tests say nothing of a magnet's slopes."}, "notes": ["The remaining notes are on the crystal's structure and ground state.", "r²SCAN+U can choose the wrong magnetic order, or give one to a crystal that really has none.", "A U can give moments to a compound with one d electron that really has none, as it does the metal SrVO₃, and VO₂, whose ions really pair.", "With a U, an order of the d orbitals can distort a crystal far more than it really does."], "structure": {"cell": {"a": 10.246, "b": 5.257, "c": 7.182, "beta": 111.27}, "sites": [["Sc", "4a", 0, 0.0037, 0], ["Ti", "4a", 0.1308, 0.4928, 0.2175], ["Ti", "4a", 0.3664, 0.0014, 0.7769], ["O", "4a", 0.0739, 0.3414, 0.9331], ["O", "4a", 0.1972, 0.1568, 0.6645], ["O", "4a", 0.3073, 0.3276, 0.3299], ["O", "4a", 0.4158, 0.1449, 0.0501], ["O", "4a", 0.493, 0.2875, 0.7489]], "relaxed_in": "r²SCAN+U (U = 1.4 eV on Ti)", "starting_structure": "a calculated one from the Alexandria database"}, "values": {"gap_slope_with_pressure_meV_per_GPa": -13.9, "gap_slope_with_log_volume_eV": 2.59, "least_direct_gap_slope_with_log_volume_eV": 2.65, "log_moment_slope_with_log_volume": -0.01, "hydrostatic_bulk_modulus_GPa": 186}, "ground_state": {"method": "r²SCAN+U", "program": "dft", "energy_above_hull_meV_per_atom": 18, "band_gap_eV": 0.71, "magnetic_order": "ferromagnetic"}, "notes_on_the_results": {"notes": ["With 2% less and more volume (steps of 0.02 in ln V), and the shape and atoms relaxed, in the same magnetic order, the pressure changes by +3.87 and −3.58 GPa, which is a bulk modulus of 186 GPa. Each 1% of volume changes a by 0.37%, b by 0.30% and c by 0.38%, and the angles too.", "The r²SCAN+U gap changes by −49 meV when squeezed and by +54 meV when stretched, so dE/d ln V is 2.59 eV and dE/dP is −13.9 meV per GPa.", "The least direct gap changes by −51 meV when squeezed and by +55 meV when stretched, so its dE/d ln V is 2.65 eV and its dE/dP is −14.2 meV per GPa.", "The integral of the spin density's size, which is 0.14 μB per atom, changes by 0.00% when squeezed and by −0.03% when stretched, so d ln m/d ln V is −0.01. The net moment doesn't change.", "The remaining notes are on the crystal's structure and ground state.", "The crystal's relaxation began in space group C2/c with 16 atoms in the primitive cell, and didn't keep that symmetry."]}, "run_times": {"this_property": ["r²SCAN+U relaxation in a fixed cell, 7 runs (16 atoms, 245 k-points, spin-polarised): from 40 s (2 steps) to 2.0 min (7 steps) on 16 vCPUs (AMD EPYC), summing to 11 min.", "r²SCAN+U single point with band energies, 3 runs (16 atoms, 245 k-points, bands at 63 k-points, spin-polarised): 28 to 31 s each on 16 vCPUs (AMD EPYC), summing to 88 s.", "Together these used 3.3 vCPU-hours."]}}